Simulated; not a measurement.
{"formula": "SnS", "space_group": "Cmcm", "property": "point defect", "of": {"defect": "Sn vacancy"}, "method": {"name": "HSE06 supercell at one k-point, with the atoms held where r²SCAN+rVV10 left them after a search in PBEsol, and corrected for its size", "program": "VASP 6.6.1, with our DFT code for the band gap and the permittivities, and pydefect 0.10.1 for the correction", "known_error": "This sort of defect wasn't checked systematically, but donors' levels deeper than 0.1 eV were 0.3 eV from measured ones on average, and anion vacancies' 0.5 eV."}, "notes": ["At a charge of 0 or above, the vacancy's holes can bond the anions around it in many ways. So further starting structures brought those anions together, or moved one towards the empty site. The most promising new structures, if any, were also relaxed in r²SCAN+rVV10, and count where it finds them clearly lower. A still lower one isn't ruled out.", "A shallow level's depth isn't the hybrid's own, since the model takes its mass and permittivity from the study in r²SCAN.", "The remaining notes are on the crystal's structure and ground state.", "A real form can lie above another if it is made at high pressure or temperature. DFT can also misrank two forms, as r²SCAN puts rutile above anatase, and hcp Co above bcc."], "caution": "Some of these results are doubtful; see the notes after them.", "values": {"host_band_gap_eV": 0.56, "stable_charges": [0, -1, -2], "transition_levels": [{"charges": "0/-1", "above_valence_band_eV": 0.0, "below_conduction_band_eV": 0.56, "kind": "shallow acceptor"}, {"charges": "-1/-2", "above_valence_band_eV": 0.0, "below_conduction_band_eV": 0.56, "kind": "shallow acceptor"}]}, "structure": {"cell": {"a": 4.062, "b": 11.565, "c": 4.063}, "sites": [["Sn", "4c", 0, 0.1251, 0.25], ["S", "4c", 0, 0.3476, 0.25]], "relaxed_in": "r²SCAN+rVV10", "starting_structure": "a calculated one from the Materials Project"}, "ground_state": {"method": "r²SCAN+rVV10", "program": "our DFT code", "energy_above_hull_meV_per_atom": 23, "magnetic_order": "none"}, "notes_on_the_results": {"notes": ["By its imaginary polar vibration the perfect crystal would distort at 0 K, and these numbers are for the undistorted form.", "Charges from +2 to −2 were calculated, in a supercell of 48 atoms whose images lie 11.6 Å apart. There, at one mean-value k-point, away from Γ, VASP relaxed 30 defect structures with PBEsol, and then, with r²SCAN+rVV10, the best at each charge that the defect held. A relaxation stops, often at its first step in the second functional, once it is predicted to gain under 4 meV more in the first or 8 meV in the second, and that gain is counted. One that runs out of steps may have up to 50 meV left. The size correction (after Kumagai and Oba) uses a static permittivity taken as 20 to over 200 by axis. In our DFT code's perturbation theory with r²SCAN a polar vibration is imaginary, at 97i cm⁻¹, so the crystal has no static permittivity of its own, and that vibration is taken as real and very soft.", "VASP then ran HSE06 on two of the defect's structures and on the perfect cell, with the atoms held. Those are the states that were stable in r²SCAN or might become so, and the hybrid hasn't tested any other charge. The valence-band top is the perfect cell's highest level, moved by r²SCAN's step from its k-point to the true top, and the gap of 0.6 eV is HSE06's by our DFT code. These values leave out spin–orbit coupling, which narrows the ground state's gap by 0.02 eV.", "As the Fermi level rises through the gap, the defect's charge goes from 0 to −1, then −2. (0/−1) is shallow: no deeper state of its hole was found, and a hydrogen-like model with a calculated band mass of 0.13 free-electron masses binds it by under 0.01 eV. (−1/−2) is shallow: no deeper state of its hole was found, and a hydrogen-like model with a calculated band mass of 0.13 free-electron masses binds it by under 0.01 eV. No positive state was found to be stable in the gap.", "Counting from the valence-band top, the study from r²SCAN+rVV10's energies, in the same gap, has (0/−1) shallow, under 0.01 eV from the valence-band top by a hydrogen-like model; (−1/−2) shallow, under 0.01 eV from the valence-band top by a hydrogen-like model.", "At a charge of −2, its 5 nearest S (at first 2.57 to 2.89 Å away) move by up to 0.2 Å outwards.", "In HSE06 some of the charge is in a band at a charge of −1, so that state is left out.", "These further numbers aren't settled. A state at a charge of −1 isn't counted, since some of the charge is in a band. If it is counted, then by HSE06's own states, at −1 and −2, (−1/−2) lies 0.14 eV inside the valence band. The energy of so spread a hole depends on the cell. At its one k-point, the perfect crystal's highest filled level lies 0.31 eV below the valence-band top, and the hole gains up to 0.11 eV by exchange with itself.", "The remaining notes are on the crystal's structure and ground state.", "The crystal lies 23 meV per atom above another structure of this formula, a measured one (COD 8104281) in space group Pnma.", "In r²SCAN+rVV10, a gap as narrow as this crystal's is often half the real one, or less."]}, "run_times": {"this_property": ["Our DFT code, r²SCAN single point, 2 runs (4 atoms): 3 s (120 k-points) and 7 s (400 k-points) on 4 vCPUs (AMD EPYC).", "Our DFT code, r²SCAN single point with band energies, 5 runs (4 atoms): from 5 s (240 k-points, bands at 10 k-points) to 8 s (240 k-points, bands at 239 k-points) on 4 vCPUs (AMD EPYC), summing to 30 s.", "Our DFT code, HSE06 single point with band energies (4 atoms, 300 k-points, bands at 5 k-points): 54 s on 16 vCPUs (Intel Xeon).", "Our DFT code, r²SCAN DFPT Γ-point phonons, permittivity and Born charges with their ground state (4 atoms, 240 k-points, 750-point k-mesh for the density and further k-points of its own for the field's response): 36 s on 16 vCPUs (AMD EPYC).", "pydefect, finite-size charge corrections, 22 runs: 2 to 4 s each on 4 vCPUs (AMD EPYC), summing to 64 s.", "Its runs, timed or not, include those on the perfect crystal, and the semilocal search for the defect's structures."]}}